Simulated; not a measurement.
{"title": "On Cu(111) with an adatom, one Cu atom takes 1 tfac", "sort": "ligands on a metal's adatom", "process": "A model of a step in thermal atomic layer etching. Materials and reagents are varied systematically, so this pair needn't be a known or workable etch.", "surface": "Cu(111) with an adatom. The reacting atom is the added Cu. It starts with 3 Cu as neighbours.", "notation": "Each energy is that of its equation's right side less the left, so it's negative where energy is released. What isn't in square brackets is a gas. tfac is trifluoroacetylacetonate.", "series": [{"series": "On metals with an adatom, a metal atom takes 1 tfac", "what_changes": "the surface", "here": "Cu(111) with an adatom"}, {"series": "On a face-centred cubic metal's (111) face with an adatom, a metal atom takes 1 tfac", "what_changes": "the metal", "here": "Cu"}, {"series": "On Cu(111) with an adatom, one Cu atom takes 1 of an anionic ligand", "what_changes": "the ligand", "here": "tfac"}, {"series": "On Cu(111) with an adatom, one Cu atom takes one tfac after another", "what_changes": "their number", "here": 1}], "method": {"slab": "The slab was cut from the crystal at r²SCAN+rVV10's lattice, with 3 atomic layers, of which the lowest is held at the bulk's places. One further atom sits where the crystal would go on. For this record DFT relaxed all but the 25 held atoms of the slab's 76 (Cu₇₆), in a periodic cell of 12.59 by 12.59 Å at 60° (1.37 nm²) that is 25 Å high.", "dft": "Plane-wave PAW DFT in our DFT code, with a cutoff of 570 eV (around which the plane waves fade out), a 3×3 mesh of k-points centred on Γ, Gaussian smearing of 0.1 eV and a dipole correction. Each gas is one molecule in a box, at the same cutoff. Structures were converged on r²SCAN+rVV10's own forces, to 0.03 eV/Å unless a doubt says otherwise, by our optimiser, in which a learned potential only chooses the next point. Each energy is then a single point with a search for lower electronic states, magnetic ones included. The values in rev-vdW-DF2 and RPBE are such single points on r²SCAN+rVV10's structures, and not those methods' own minima or saddles. RPBE has no dispersion term, so can put a state that dispersion binds, as it does a large adsorbed molecule, far too high.", "search": "Each changed surface was searched with the potential PET-MAD-S 1.6, learned from r²SCAN without spin, with D3(BJ) added, in 144 relaxations from random starts, short hot dynamics and ligands placed anew. The lowest forms were then annealed and ranked again by a second learned potential, for further starts. Only forms in which every ligand is whole and bonded to the reacting atom, and no other metal atom has moved by over 1.6 Å, were counted. Each ligand also had to be no more than 0.3 Å further from the adatom than from the terrace. Molecules' shapes and spins were searched with the learned potential OrbMol-v2. DFT relaxed the lowest one or few of each, and its own lowest is given. A lower form may exist.", "crystal": "The bulk crystal is Cu in the space group Fm-3m, relaxed in r²SCAN+rVV10, with a 22×22×22 mesh of k-points."}, "known_errors": ["This sort of step hasn't been checked against measurements on surfaces.", "A search with twice the effort and another seed led DFT to a form of one of the changed surfaces over 0.1 eV lower in 11 of 46 repeated cases (by up to 1.33 eV). Those repeats were made without any deeper search. On halides, slabs with 1.5 to 2.1 times the atoms changed 12 cases' energies by 0.076 eV on average (2.1% of their mean size), and by at most 0.22. VASP, on the same structures and where it found the same total moments, changed 26 cases' energies by 0.035 eV on average (1.3% of their mean size), and by at most 0.18. A finer k-mesh changed 24 cases' energies by 0.007 eV on average (0.2% of their mean size), and by at most 0.08.", "Molecules and crystals passed our check of the changes between like cases, against measured or tabulated enthalpies, which include the vibrations that these energies lack. r²SCAN+rVV10's mean errors, with their shares of the enthalpies' mean size, were 0.17 eV (5%) for 19 sublimations of halides, 0.10 eV (9%) for 13 gaseous dimers and adducts, 0.31 eV (33%) for 9 gas reactions that each exchange two to four F for Cl (half of it from InF₃ alone) and 0.33 eV (35%) for 4 reactions that form gaseous acetylacetonates. In the first two groups its values mostly lie above the enthalpies. On r²SCAN+rVV10's structures the four shares were 4, 8, 50 and 52% in HSE06-D3(BJ); 11, 10, 39 and 46% in rev-vdW-DF2; 43, 42, 41 and 53% in RPBE; 4, 5, 35 and 24% in ωB97M-V.", "Energies are electronic ones, extrapolated to no smearing, with no zero-point, thermal or entropy terms and no spin–orbit coupling. They hold for this slab and coverage, and the slab's size wasn't varied for this case.", "These are differences between minima. No barrier was calculated, nor any decomposition of the ligands, and each gas is the one written molecule, though some would condense or form larger ones."], "values": [{"quantity": "energy to take up the last ligand from its acid", "definition": "[the starting surface] + Htfac → [the surface with 1 tfac on its Cu atom] + 0.5 H₂", "eV": {"r²SCAN+rVV10": -1.23, "rev-vdW-DF2": -0.83, "RPBE": -0.02}, "agreement": "The 2 methods with dispersion agree on the sign, and span 0.40 eV, or 33% of r²SCAN+rVV10's value."}, {"quantity": "energy for the atom to leave with its ligands", "definition": "[the surface with 1 tfac on its Cu atom] → [the surface without its Cu atom] + Cu(tfac)", "eV": {"r²SCAN+rVV10": 2.73, "rev-vdW-DF2": 2.19, "RPBE": 1.18}, "agreement": "The 2 methods with dispersion agree on the sign, and span 0.54 eV, or 20% of r²SCAN+rVV10's value. RPBE, without dispersion, has the same sign as r²SCAN+rVV10."}, {"quantity": "energy of the whole removal from this site", "definition": "[the starting surface] + Htfac → [the surface without its Cu atom] + Cu(tfac) + 0.5 H₂", "eV": {"r²SCAN+rVV10": 1.5, "rev-vdW-DF2": 1.36, "RPBE": 1.16}, "agreement": "The 2 methods with dispersion agree on the sign, and span 0.14 eV, or 9% of r²SCAN+rVV10's value. RPBE, without dispersion, has the same sign as r²SCAN+rVV10."}, {"quantity": "energy of the whole removal from the bulk crystal", "definition": "[one Cu atom's share of the bulk crystal] + Htfac → Cu(tfac) + 0.5 H₂", "eV": {"r²SCAN+rVV10": 2.47, "rev-vdW-DF2": 2.18, "RPBE": 1.88}, "agreement": "The 2 methods with dispersion agree on the sign, and span 0.29 eV, or 12% of r²SCAN+rVV10's value. RPBE, without dispersion, has the same sign as r²SCAN+rVV10."}], "states": {"about": "All of these are r²SCAN+rVV10's, unless a key names another method. An atom's number is its place in the cell, and a bonded neighbour is any atom within about 1.3 times the sum of the covalent radii. Where a molecule has no bound empty level, its LUMO is a state of its box. A d band's centre is taken from 10 eV below the Fermi level to 5 eV above. The dipole is the whole cell's, and is positive where its positive end is on top. Numbers differ from state to state. Positions are those of the reacting atom, its ligands and their bonded neighbours, or of the atoms around a vacancy, with the vacuum along +z.", "each": [{"state": "the starting surface", "formula": "Cu₇₆", "bonded_neighbours_Å": {"Cu76": "Cu64 2.35, Cu68 2.35, Cu63 2.36"}, "bonds_that_tie_it_to_the_surface_Å": {"Cu76": [2.35, 2.35, 2.36]}, "bader_charges_e": {"Cu76": 0.03}, "work_function_eV": 4.63, "d_band_centres_from_the_fermi_level_eV": {"Cu76": -1.97}, "dipole_e_Å": 0.21, "positions_Å": "Cu63 7.53 4.35 10.07; Cu64 10.09 4.35 10.07; Cu68 8.81 6.57 10.07; Cu76 8.82 5.09 11.90"}, {"state": "the surface with 1 tfac on its Cu atom", "formula": "Cu₇₆C₅H₄O₂F₃", "other_starts_relaxed_by_dft_lie_higher_by_eV": [0.01, 0.03, 0.17], "bonded_neighbours_Å": {"Cu76": "O77 1.91, O86 2.10, Cu67 2.37, Cu63 2.37, Cu62 2.45"}, "bonds_that_tie_it_to_the_surface_Å": {"Cu76": [2.37, 2.37, 2.45]}, "ligands'_bonds_to_metal_atoms_Å": ["tfac: O77–Cu76 1.91, O86–Cu68 2.08, O86–Cu76 2.10"], "rise_from_its_starting_place_Å": 0.01, "bader_charges_e": {"Cu76": 0.47, "O77": -1.18, "O86": -1.22, "sum over the ligands": -0.72}, "work_function_eV": 4.96, "d_band_centres_from_the_fermi_level_eV": {"Cu76": -1.95}, "dipole_e_Å": -0.1, "positions_Å": "Cu62 5.04 4.37 10.12; Cu63 7.56 4.31 10.00; Cu67 6.26 6.57 10.00; Cu68 8.81 6.54 10.23; Cu76 6.49 5.20 11.91; O77 6.19 5.00 13.79; C78 6.96 5.42 14.69; C79 6.44 5.09 16.10; F80 6.25 3.77 16.23; F81 5.26 5.70 16.30; F82 7.27 5.48 17.08; C83 8.17 6.11 14.58; C84 8.79 6.49 13.38; C85 10.09 7.22 13.41; O86 8.29 6.23 12.23; H87 8.67 6.37 15.50; H88 9.98 8.17 12.87; H89 10.84 6.64 12.86; H90 10.44 7.42 14.42"}, {"state": "Htfac", "formula": "C₅H₅O₂F₃", "bonded_neighbours_Å": {"H1": "O11 1.02"}, "bader_charges_e": {"H1": 0.65, "O11": -1.19}}, {"state": "H₂", "formula": "H₂", "bonded_neighbours_Å": {"H1": "H2 0.74"}, "bader_charges_e": {"H1": 0.0, "H2": 0.0}}, {"state": "the surface without its Cu atom", "formula": "Cu₇₅", "work_function_eV": 4.79, "dipole_e_Å": 0.0}, {"state": "Cu(tfac)", "formula": "CuC₅H₄O₂F₃", "bonded_neighbours_Å": {"Cu1": "O11 1.85, O2 1.85"}, "bader_charges_e": {"Cu1": 0.72, "O2": -1.16, "O11": -1.18}, "homo_lumo_gap_eV": {"r²SCAN+rVV10": 2.09}, "positions_Å": "Cu1 8.22 9.38 6.33; O2 7.51 10.72 7.39; C3 7.87 10.44 8.58; C4 7.35 11.47 9.59; F5 7.82 12.69 9.27; F6 6.01 11.53 9.54; F7 7.71 11.22 10.86; C8 8.63 9.37 9.07; C9 9.23 8.28 8.39; C10 10.00 7.27 9.20; O11 9.20 8.04 7.14; H12 8.79 9.38 10.14; H13 11.00 7.17 8.80; H14 9.52 6.30 9.10; H15 10.05 7.53 10.26"}]}, "run_times": ["r²SCAN+rVV10 relaxation in our DFT code, with the learned potential PET-MAD choosing the steps, 6 runs (75 to 90 atoms): 190 to 567 s each on 16 vCPUs (AMD EPYC, Intel Xeon).", "r²SCAN+rVV10 single point in our DFT code, with a search for lower electronic states, 6 runs (75 to 90 atoms): 963 to 1,560 s each on 16 vCPUs (AMD EPYC, Intel Xeon).", "rev-vdW-DF2 single point in our DFT code, with a search for lower electronic states, 3 runs (75 to 90 atoms): 453 to 1,552 s each on 16 vCPUs (AMD EPYC, Intel Xeon).", "RPBE single point in our DFT code, with a search for lower electronic states, 3 runs (75 to 90 atoms): 317 to 630 s each on 16 vCPUs (AMD EPYC, Intel Xeon).", "search for low forms with the learned potential PET-MAD and D3(BJ), 2 runs (75 to 90 atoms): 956 to 1,656 s each on 16 vCPUs (AMD EPYC, Intel Xeon).", "anneals by molecular dynamics, and relaxations with a learned potential, and not DFT, 2 runs (75 to 90 atoms): 91 to 102 s each on one shared H100.", "search for a molecule's low forms with the learned potential OrbMol-v2, 3 runs (2 to 15 atoms): 16 to 129 s each on 8 vCPUs (AMD EPYC, Intel Xeon).", "r²SCAN+rVV10 relaxation of a molecule in our DFT code, with the learned potential OrbMol-v2 choosing the steps, 3 runs (2 to 15 atoms): 10 to 47 s each on 16 vCPUs (AMD EPYC).", "r²SCAN+rVV10 single point of a molecule in our DFT code, with a search for lower electronic states, 2 runs (15 atoms): 43 to 65 s each on 16 vCPUs (AMD EPYC).", "rev-vdW-DF2 single point of a molecule in our DFT code, with a search for lower electronic states, 2 runs (15 atoms): 20 to 26 s each on 16 vCPUs (AMD EPYC).", "RPBE single point of a molecule in our DFT code, with a search for lower electronic states, 2 runs (15 atoms): 10 to 16 s each on 16 vCPUs (AMD EPYC).", "r²SCAN+rVV10 single point of a molecule in our DFT code, with a search for lower electronic states (2 atoms): 37 s on 8 vCPUs (AMD EPYC).", "rev-vdW-DF2 single point of a molecule in our DFT code, with a search for lower electronic states (2 atoms): 16 s on 8 vCPUs (AMD EPYC).", "RPBE single point of a molecule in our DFT code, with a search for lower electronic states (2 atoms): 8 s on 8 vCPUs (AMD EPYC).", "r²SCAN+rVV10 single point of the bulk crystal in our DFT code, with a search for lower electronic states (1 atoms): 5 s on 16 vCPUs (AMD EPYC).", "rev-vdW-DF2 single point of the bulk crystal in our DFT code, with a search for lower electronic states (1 atoms): 6 s on 16 vCPUs (AMD EPYC).", "RPBE single point of the bulk crystal in our DFT code, with a search for lower electronic states (1 atoms): 5 s on 16 vCPUs (AMD EPYC)."]}